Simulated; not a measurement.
{"formula": "ZnSe", "space_group": "F-43m", "property": "a first look at the phonon spectrum and its stability", "method": {"name": "harmonic phonons in a learned potential, starting from the crystal as relaxed in r²SCAN", "program": "the learned potential PET-OMAD", "settings": {"potential": "PET-OMAD"}, "run_in": "PET-OMAD", "by_quantity": ["standard entropy: PET-OMAD, harmonic, on a structure that the potential relaxed and DFT didn't, at 298 K", "heat capacity: PET-OMAD, harmonic, at constant volume, on a structure that the potential relaxed and DFT didn't, at 298 K", "highest phonon at Γ without LO–TO splitting: PET-OMAD, harmonic, on a structure that the potential relaxed and DFT didn't"], "in_general": "The potential, and not DFT, relaxes the crystal. Force constants come from moving each atom in a supercell. A potential has no electric fields or spins, so the LO–TO splitting is missing. In PET-MAD, 14 of 217 non-magnetic crystals known at room temperature have imaginary modes, and nine in ten of the stable ones' entropies lie within 8% of measured ones (CRC Handbook; Robie and Hemingway, 1995). The potential gives the forces, and no DFT is run. Our own scripts relax the crystal, and find the force constants and frequencies at the calculated wavevectors. phonopy interpolates, and the scripts sum over its modes."}, "notes": ["Dispersion: every mode's frequency in cm⁻¹ along three lines from Γ, in the reciprocal axes of the conventional cell, up to the wave that doubles the primitive cell. A point with * is interpolated."], "values": {"has_no_imaginary_phonon_by_a_learned_potential": true, "lowest_optical_phonon_at_Γ_(negative_if_imaginary)_by_a_learned_potential_in_cm⁻¹": 208, "highest_phonon_at_Γ_without_the_LO_shift_by_a_learned_potential_in_cm⁻¹": 208, "lowest_phonon_among_the_waves_that_double_the_cell_(negative_if_imaginary)_by_a_learned_potential_in_cm⁻¹": 52, "most_imaginary_phonon_(negative_or_0_if_there_is_none)_by_a_learned_potential_in_cm⁻¹": 0, "top_of_the_phonon_spectrum_by_a_learned_potential_in_cm⁻¹": 240, "mean_phonon_frequency_by_a_learned_potential_in_cm⁻¹": 153, "ratio_of_the_lowest_phonon_gap's_upper_edge_to_its_lower_(1_if_there_is_no_gap)_by_a_learned_potential": 1, "zero-point_energy_by_a_learned_potential_in_meV_per_atom": 28.4, "vibrational_entropy_at_298_K_by_a_learned_potential_in_J/(K·mol_of_atoms)": 36.4, "harmonic_heat_capacity_at_298_K_by_a_learned_potential_in_J/(K·mol_of_atoms)": 23.7}, "structure": {"cell": {"a": 5.666}, "sites": [["Zn", "4a", 0, 0, 0], ["Se", "4c", 0.25, 0.25, 0.25]], "relaxed_in": "r²SCAN", "starting_structure": "a measured one from the Crystallography Open Database"}, "notes_on_the_results": {"notes": ["Harmonic phonons in the learned potential PET-OMAD, which learned PBEsol, from moving each atom in a supercell at least 19 Å across. The potential itself relaxed the crystal, to 22.37 Å³ per atom, and every value here is for that structure, which DFT didn't relax. The potential has no electric fields, so a polar insulator's LO–TO splitting is missing, and the top of its spectrum may be too low.", "Stability: no mode is imaginary at the wavevectors that were calculated, and the interpolation finds none between them, though it can miss a weak instability to a uniform strain.", "At Γ the optical modes are at 208 (×3) cm⁻¹. The whole spectrum's top is 240 cm⁻¹.", "On the zone's boundary, where a wave doubles the cell, the lowest mode at each point is 52 cm⁻¹ at L and 68 cm⁻¹ at X. The softest has 51% of its kinetic energy on Zn and 49% on Se, and moves the atoms mostly across the wavevector. Zn moves furthest.", "The spectrum has no gap wider than 6 cm⁻¹.", "The mean frequency is 153 cm⁻¹. By element it is 147 for Zn and 158 for Se. At 298 K the root-mean-square displacement along one axis is 0.113 Å for Zn and 0.098 Å for Se.", "The zero-point energy is 28.4 meV per atom, and the vibrational free energy, with it, is −31 meV per atom at 298 K, −175 at 600 K and −425 at 1000 K. At 298 K the entropy is 36.4 and the heat capacity at constant volume 23.7 J/(K·mol of atoms), which is 95% of 3R. These leave out anharmonicity, thermal expansion and any part of the electrons or spins.", "Along (ζ, 0, 0), ζ = 0: 0 (×3), 208 (×3); ζ = 1/4*: 41 (×2), 56, 209 (×2), 227; ζ = 1/2: 59 (×2), 113, 208 (×2), 232; ζ = 3/4*: 66 (×2), 159, 210 (×2), 217; ζ = 1: 68 (×2), 191, 198, 212 (×2).", "Along (ζ, ζ, 0), ζ = 0: as above; ζ = 1/4: 35, 52, 85, 207, 208, 239; ζ = 1/2: 59, 85, 141, 205, 207, 225; ζ = 3/4: 67, 90, 176, 189, 210, 223; ζ = 1: 68 (×2), 191, 198, 212 (×2).", "Along (ζ, ζ, ζ), ζ = 0: as above; ζ = 1/8*: 29 (×2), 57, 208 (×2), 227; ζ = 1/4*: 44 (×2), 107, 209 (×2), 235; ζ = 3/8*: 50 (×2), 152, 209 (×2), 217; ζ = 1/2: 52 (×2), 169, 209 (×2), 211."]}, "run_times": {"this_calculation": ["The learned potential PET-OMAD, relaxation, and finite-displacement phonons in a supercell (256 atoms, 12 displacements): 16 s on 4 vCPUs (AMD EPYC).", "phonopy, phonon spectrum and thermal properties from given force constants (2 atoms): 1 s on 4 vCPUs (AMD EPYC).", "phonopy, phonon dispersion from given force constants (2 atoms): 2 s on 4 vCPUs (AMD EPYC).", "Together these used 76 vCPU-seconds."]}}